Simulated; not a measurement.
{"formula": "Cs2LiAsO4", "space_group": "Cmc2_1", "property": "effective masses", "method": {"name": "r²SCAN without spin–orbit coupling or phonons, as the bare bands' conductivity masses, averaged over each edge's carriers at 300 K", "program": "The DFT code and BoltzTraP2 26.3.1", "known_error": "We have no test on bands as narrow as its holes', whose masses depend strongly on the functional, and whose real carriers often hop as small polarons, while in our tests the electrons' masses of 12 semiconductors were 8% off HSE06's."}, "notes": ["A carrier's mass is the harmonic mean over directions.", "The distance to the next band is the least at one k-point, among the states within 0.1 eV of the edge.", "Values are capped at 50 mₑ. A heavier mass is only rough, and the interpolation's noise can make it far too light.", "Coordinates of k are in the reciprocal axes of the conventional cell.", "The remaining notes are on the crystal's structure and ground state.", "The gap in r²SCAN is typically 20 to 30% too narrow, by our tests."], "structure": {"cell": {"a": 5.979, "b": 12.261, "c": 8.201}, "sites": [["Cs", "4a", 0, 0.0664, 0], ["Cs", "4a", 0, 0.3953, 0.1466], ["Li", "4a", 0, 0.2067, 0.4165], ["As", "4a", 0, 0.3017, 0.7023], ["O", "4a", 0, 0.1658, 0.6586], ["O", "4a", 0, 0.3619, 0.5152], ["O", "8b", 0.2321, 0.3383, 0.8073]], "relaxed_in": "r²SCAN", "starting_structure": "a measured one from the Crystallography Open Database"}, "values": {"electron_mass_mₑ": 0.45, "electron_masses_by_direction_mₑ": {"along b": 0.4, "along c": 0.47, "along a": 0.49}, "electron_density_of_states_mass_mₑ": 0.44, "effective_density_of_conduction_states_at_300_K_per_cm3": 7.4e+18, "conduction_bottom_at": "Γ", "distance_to_the_next_conduction_band_eV": 1.41, "hole_mass_mₑ": 7.7, "hole_masses_by_direction_mₑ": {"along a": 3.3, "along c": 13, "along b": "over 50"}, "hole_density_of_states_mass_mₑ": 12, "effective_density_of_valence_states_at_300_K_per_cm3": 1e+21, "valence_top_at": "near k = (0, 0.55, 0)", "distance_to_the_next_valence_band_eV": 0.0}, "ground_state": {"method": "r²SCAN", "program": "dft", "energy_above_hull_meV_per_atom": 0, "magnetic_order": "none"}, "notes_on_the_results": {"notes": ["The valence band comes within 0.02 eV of its top at Γ too.", "Holes, whose edge lies at a point near k = (0, 0.55, 0): 3.26 mₑ along a, 13.0 along c and 350 along b, with a harmonic mean of 7.75. Their band comes within 0.02 eV of that edge at Γ, where the gap counts as direct. Their density-of-states mass, with all bands and valleys, is 11.7 mₑ. At the edge's own wavevector, the next band lies 0.10 eV lower. Among the states within 0.1 eV of the edge, that vertical distance falls to zero."]}, "run_times": {"this_property": ["r²SCAN single point with band energies, 5 runs (16 atoms, 45 k-points): from 11 s (bands at 45 k-points) to 37 s (bands at 149 k-points) on 16 vCPUs (AMD EPYC), summing to 1.7 min.", "r²SCAN single point with band energies, 2 runs (16 atoms, 45 k-points): 13 s (bands at 1 k-point) and 22 s (bands at 25 k-points) on 4 vCPUs (AMD EPYC).", "BoltzTraP2, band interpolation and Boltzmann transport (16 atoms, 7 bands, 285 irreducible k-points): 11 s on 4 vCPUs (AMD EPYC).", "Together these used 31 vCPU-minutes."]}}